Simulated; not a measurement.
{"formula": "Sr2Pb3O8", "space_group": "C2/m", "property": "relaxed structure and formation energy", "method": {"name": "r²SCAN", "program": "dft", "known_error": "On oxides and halides in our tests, it missed measured formation enthalpies by 0.07 eV per atom and volumes by 1% on average. Its competing phases and elements may have used any of our builds. Put on one zero, their energies agreed within 0.13 meV per atom in nine of ten, but about one magnetic run in fifty ended in another state."}, "notes": ["A learned potential took the relaxation's first steps, and DFT finished it. No distortion of lower symmetry was looked for, except any that an order of spins or orbitals brings, so the crystal may be unstable against one.", "The values with spin–orbit coupling rest on a further run, with no atom moved. All the others leave it out. In our tests on four compounds of Pb, formation energies lay 0.12 eV per atom below measured enthalpies on average without the coupling, and 0.03 below with it.", "The hull is built from a list of measured and predicted phases of these elements, in the same method. Most of those were relaxed by a learned potential and then loosely by DFT, which in a few left the potential's cell as it was.", "Without spin–orbit coupling, which lowers free atoms of Tl, Pb, Bi and Po, the cohesive energy is too high.", "A label such as Pb1 counts that element's sites, in the structure's order.", "The formation energy is relative to fcc Sr (ferromagnetic in r²SCAN, unlike the real metal; the moments lower that metal by about 8 meV per Sr atom), fcc Pb and O₂ molecules.", "Our list of phases has no other structure of this formula, so none was compared.", "The gap in r²SCAN is typically 20 to 30% too narrow, by our tests."], "structure": {"cell": {"a": 12.071, "b": 6.727, "c": 5.626, "beta": 110.95}, "sites": [["Sr", "4i", 0.2805, 0, 0.8421], ["Pb", "2a", 0, 0, 0], ["Pb", "4h", 0, 0.2614, 0.5], ["O", "4i", 0.1014, 0, 0.4149], ["O", "4i", 0.3902, 0, 0.5459], ["O", "8j", 0.1085, 0.2184, 0.8975]], "relaxed_in": "r²SCAN", "before_relaxation": {"source": "a calculated one from the Alexandria database", "space_group": "C2/m", "cell": {"a": 12.18, "b": 6.81, "c": 5.709, "beta": 110.88}, "sites": [["Sr", "4i", 0.2812, 0, 0.8434], ["Pb", "2a", 0, 0, 0], ["Pb", "4h", 0, 0.2611, 0.5], ["O", "4i", 0.1024, 0, 0.4151], ["O", "4i", 0.3901, 0, 0.5484], ["O", "8j", 0.1097, 0.2185, 0.8976]]}}, "values": {"formation_energy_eV_per_atom": -1.715, "energy_above_hull_meV_per_atom": 0, "cohesive_energy_eV_per_atom": 4.39, "band_gap_eV": 1.66, "gap_is_direct": false, "least_direct_gap_eV": 1.85, "density_g_per_cm3": 7.2, "volume_Å3_per_atom": 16.41, "magnetic_order": "none", "formation_energy_with_spin_orbit_eV_per_atom": -1.66, "band_gap_with_spin_orbit_eV": 1.68, "least_direct_gap_with_spin_orbit_eV": 1.85, "dimensions_of_bonding": 3, "is_polar": false, "nearest_neighbours_Å": {"Pb–O": 2.16, "Sr–O": 2.47}, "neighbours": {"Sr": "6 O at 2.47 to 2.65 Å [distorted SrO₆ trigonal prism]", "Pb1": "6 O (4 at 2.18 and 2 at 2.21 Å) [PbO₆ octahedron, angles 83 to 97°]", "Pb2": "6 O (2 at 2.16, 2 at 2.17 and 2 at 2.29 Å) [PbO₆ octahedron, angles 80 to 99°]", "O1": "3 Pb (1 at 2.21 and 2 at 2.29 Å) and 1 Sr at 2.60 Å", "O2": "2 Pb at 2.16 Å (96° apart) and 1 Sr at 2.47 Å", "O3": "2 Pb at 2.17 and 2.18 Å (99° apart) and 2 Sr at 2.48 and 2.65 Å"}, "shortest_distances_of_other_pairs_Å": {"Pb–Pb": 3.21, "Sr–Pb": 3.69, "Sr–Sr": 3.99}, "lowest_mixture_of_other_formulas": [{"formula": "SrPbO3", "space_group": "Pnma", "share_of_atoms": 0.615, "formation_energy_eV_per_atom": -1.933, "structure_is_from": "the Materials Project"}, {"formula": "Sr2Pb7O16", "space_group": "R-3", "share_of_atoms": 0.385, "formation_energy_eV_per_atom": -1.362, "structure_is_by_analogy": true}], "energy_above_that_mixture_meV_per_atom": -2}, "notes_on_the_results": {"notes": ["Through its 6 O, Sr shares edges with 2 Sr and 3 Pb, and corners with 7 Pb. Through its 6 O, Pb1 shares edges with 2 Sr and 4 Pb, and corners with 6 Sr. Through its 6 O, Pb2 shares edges with 2 Sr and 4 Pb, and corners with 4 Sr.", "The relaxed crystal is itself among the listed phases, one from Alexandria.", "No moments survive from a start with parallel spins.", "The band gap is indirect, from a point near k = (0.1, 0.54, 0.08) to Γ. The least direct gap lies at Γ. Here k is in the reciprocal axes of the conventional cell."]}, "run_times": {"relaxation_and_ground_state": ["The learned potential PET-MAD, first guess at the structure, which DFT may not use (13 atoms): 11 s on 4 vCPUs (Intel Xeon).", "r²SCAN single point, 3 runs (13 atoms): from 7 s (30 k-points) to 18 s (189 k-points) on 4 vCPUs (Intel Xeon 6975P-C), summing to 38 s.", "r²SCAN relaxation (13 atoms, 48 k-points, 5 steps): 16 s on 4 vCPUs (Intel Xeon 6975P-C).", "r²SCAN single point with band energies, 2 runs (13 atoms, 48 k-points): 23 s (bands at 39 k-points) and 91 s (bands at 97 k-points) on 4 vCPUs.", "r²SCAN+SOC single point with band energies (13 atoms, 30 k-points, bands at 11 k-points): 24 s on 4 vCPUs (Intel Xeon 6975P-C).", "Together these used 14 vCPU-minutes."]}}